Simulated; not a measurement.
{"formula": "RbAu5", "space_group": "P6/mmm", "property": "surface energy and work function", "of": {"face": "(1 1 -2 1)", "termination": "half a plane of Au, with RbAu4 at 1.22 Å beneath it as cut"}, "method": {"name": "r²SCAN on a slab", "program": "dft", "known_error": "In our r²SCAN tests, work functions were 0.2 eV too low on average and up to 0.7 (37 faces of 16 crystals), and five elements' mean surface energies within 21% of measurement; compounds' are untested."}, "notes": ["The surface stress is rough: in our test on one face of a metal, it went from 0.8 to 1.9 N/m with the mesh and the thickness.", "The cut leaves half of one plane on each side, and a face that ends in a whole plane can have very different values.", "The cut breaks 22.2 Au–Au (2.80 to 3.37 Å) and 22.2 Rb–Au (3.37 to 3.68 Å) bonds per nm², for the two new faces together.", "The slab is bare and stoichiometric. A learned potential (PET-OMat) chose its cut and starting positions, from which r²SCAN relaxed it. A reconstruction may have been missed, and no other thickness was tried.", "The values leave out spin–orbit coupling."], "structure": {"cell": {"a": 5.843, "c": 4.461}, "sites": [["Rb", "1a", 0, 0, 0], ["Au", "2c", "1/3", "2/3", 0], ["Au", "3g", 0.5, 0, 0.5]], "relaxed_in": "r²SCAN", "starting_structure": "a measured one from the Crystallography Open Database", "slab": {"atoms": 60, "thickness_A": 12.2, "surface_cell": {"a": 7.35, "b": 14.7, "gamma": 93.0}}}, "values": {"surface_energy_J_per_m2": 0.67, "work_function_eV": 3.88, "tensile_surface_stress_averaged_over_directions_N_per_m": 1.1, "outer_atoms_move_out_from_slab_middle_A": {"Au": -0.49}}, "ground_state": {"method": "r²SCAN", "program": "dft", "energy_above_hull_meV_per_atom": 0, "magnetic_order": "none"}, "notes_on_the_results": {"notes": ["Another cut of this face gives 0.67 J/m², as the mean of its two sides."]}, "run_times": {"this_property": ["The learned potential PET-OMat, first guess at the structure, which DFT may not use (6 atoms): 8 s on 4 vCPUs (AMD EPYC).", "The learned potential PET-OMat, screening and relaxations of candidate slabs, 3 runs (at most 112 atoms): from 40 s (1 face) to 3.4 min (12 faces) on 16 vCPUs (Intel Xeon), summing to 5.2 min.", "r²SCAN relaxation in a fixed cell, 6 runs (cell with vacuum): from 28 s (18 atoms, 63 k-points, 4 steps) to 3.7 min (48 atoms, 28 k-points, 4 steps) on 16 vCPUs (Intel Xeon), summing to 12 min.", "r²SCAN single point, 9 runs: from 22 s (12 atoms, 900 k-points) to 6.5 min (48 atoms, 60 k-points, cell with vacuum) on 16 vCPUs (Intel Xeon), summing to 26 min.", "r²SCAN single point, 2 runs (6 atoms): 2.2 min (1,690 k-points) and 2.4 min (1,728 k-points) on 4 vCPUs (Intel Xeon).", "Together these used 12 vCPU-hours.", "These runs were for 6 cuts of its faces together."]}}